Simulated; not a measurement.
{"series": "Ions by the loss of Cl from SiFₙCl, in the gas", "what_changes": "the number of F ligands, n", "about": "These values are gathered from the members' own records, and the series may have further members that aren't given here. A pair of members is compared in the methods that have both. The methods disagree on it if two put it in opposite orders, each by more than any stated margin, and it's otherwise too close to tell if one is within that margin. Signs are counted likewise. A percentage is null where the mean size is within the margin. Agreement between methods doesn't show that they're right.", "quantities": [{"quantity": "the threshold at 0 K of dissociative attachment, with the electron on what is lost, in eV", "methods_and_checks": ["A threshold is the least energy that an electron has to bring for the parts at rest, with no barrier or resonance calculated, and a negative one means that the step gives out energy. Single points in PySCF, in a triple-zeta basis with diffuse functions (quadruple zeta for CCSD(T)), on ωB97X-D3(BJ) structures, with a shared spin–orbit shift and, unless the value is vertical, zero-point energy. A member may never have been made. Each ion has the lowest form that any start reached. Other isomers weren't searched for, and may lie lower. Thresholds of attachment aren't checked against measurements."], "members": [{"member": "e⁻ + SiCl → Si + Cl⁻", "ωB97M-V": 0.88, "PBE0-D3(BJ)": 0.9, "r²SCAN-D4": 0.88, "B2GP-PLYP-D3(BJ)": 0.82, "CCSD(T)": 0.8}, {"member": "e⁻ + SiFCl → SiF + Cl⁻", "ωB97M-V": 1.16, "PBE0-D3(BJ)": 1.08, "r²SCAN-D4": 1.08, "B2GP-PLYP-D3(BJ)": 1.07, "CCSD(T)": 1.09}, {"member": "e⁻ + SiF2Cl → SiF2 + Cl⁻", "ωB97M-V": -1.12, "PBE0-D3(BJ)": -0.72, "r²SCAN-D4": -0.58, "B2GP-PLYP-D3(BJ)": -0.88, "CCSD(T)": -0.94}, {"member": "e⁻ + SiF3Cl → SiF3 + Cl⁻", "ωB97M-V": 1.52, "PBE0-D3(BJ)": 1.39, "r²SCAN-D4": 1.36, "B2GP-PLYP-D3(BJ)": 1.43, "CCSD(T)": 1.53}], "agreement": {"margin": 0.05, "all methods": {"on_each_member's_sign": {"agree": 4, "disagree": 0}, "on_each_pair's_order": {"agree": 6, "disagree": 0}}, "PBE0-D3(BJ) against ωB97M-V": {"on_each_member's_sign": {"agree": 4, "disagree": 0}, "on_each_pair's_order": {"agree": 6, "disagree": 0}, "mean_difference": 0.0525, "mean_absolute_difference_as_percent_of_the_mean_size": 13.5, "mean_absolute_difference_in_changes_between_members_as_percent_of_their_mean_size": 20.6}, "r²SCAN-D4 against ωB97M-V": {"on_each_member's_sign": {"agree": 4, "disagree": 0}, "on_each_pair's_order": {"agree": 6, "disagree": 0}, "mean_difference": 0.075, "mean_absolute_difference_as_percent_of_the_mean_size": 16.7, "mean_absolute_difference_in_changes_between_members_as_percent_of_their_mean_size": 26.6}, "B2GP-PLYP-D3(BJ) against ωB97M-V": {"on_each_member's_sign": {"agree": 4, "disagree": 0}, "on_each_pair's_order": {"agree": 6, "disagree": 0}, "mean_difference": 0.0, "mean_absolute_difference_as_percent_of_the_mean_size": 10.3, "mean_absolute_difference_in_changes_between_members_as_percent_of_their_mean_size": 12.4}, "CCSD(T) against ωB97M-V": {"on_each_member's_sign": {"agree": 4, "disagree": 0}, "on_each_pair's_order": {"agree": 6, "disagree": 0}, "mean_difference": 0.01, "mean_absolute_difference_as_percent_of_the_mean_size": 7.3, "mean_absolute_difference_in_changes_between_members_as_percent_of_their_mean_size": 10.5}}}, {"quantity": "the threshold at 0 K of dissociative ionisation, in eV", "methods_and_checks": ["A threshold is the least energy that an electron has to bring for the parts at rest, with no barrier or resonance calculated, and a negative one means that the step gives out energy. Single points in PySCF, in a triple-zeta basis with diffuse functions (quadruple zeta for CCSD(T)), on ωB97X-D3(BJ) structures, with a shared spin–orbit shift and, unless the value is vertical, zero-point energy. A member may never have been made. Each ion has the lowest form that any start reached. Other isomers weren't searched for, and may lie lower. The check that follows covers only the members that are marked as within it. On 16 measured thresholds of dissociative ionisation (of halomethanes, three hydrides and three carbonyls), ωB97M-V is off by a mean of 0.25 eV (2.1%), which passes the limit of 3% that was set beforehand, as do its trends."], "members": [{"member": "e⁻ + SiCl → Si⁺ + Cl + 2 e⁻", "ωB97M-V": 12.36, "PBE0-D3(BJ)": 12.61, "r²SCAN-D4": 12.74, "B2GP-PLYP-D3(BJ)": 12.33, "CCSD(T)": 12.44}, {"member": "e⁻ + SiFCl → SiF⁺ + Cl + 2 e⁻", "ωB97M-V": 11.9, "PBE0-D3(BJ)": 12.12, "r²SCAN-D4": 12.22, "B2GP-PLYP-D3(BJ)": 11.91, "CCSD(T)": 11.97}, {"member": "e⁻ + SiF2Cl → SiF2⁺ + Cl + 2 e⁻", "ωB97M-V": 13.26, "PBE0-D3(BJ)": 13.41, "r²SCAN-D4": 13.43, "B2GP-PLYP-D3(BJ)": 13.27, "CCSD(T)": 13.35}, {"member": "e⁻ + SiF3Cl → SiF3⁺ + Cl + 2 e⁻", "ωB97M-V": 14.11, "PBE0-D3(BJ)": 14.15, "r²SCAN-D4": 14.17, "B2GP-PLYP-D3(BJ)": 14.05, "CCSD(T)": 14.13}], "agreement": {"margin": 0.05, "all methods": {"on_each_member's_sign": {"agree": 4, "disagree": 0}, "on_each_pair's_order": {"agree": 6, "disagree": 0}}, "PBE0-D3(BJ) against ωB97M-V": {"on_each_member's_sign": {"agree": 4, "disagree": 0}, "on_each_pair's_order": {"agree": 6, "disagree": 0}, "mean_difference": 0.165, "mean_absolute_difference_as_percent_of_the_mean_size": 1.3, "mean_absolute_difference_in_changes_between_members_as_percent_of_their_mean_size": 9.3}, "r²SCAN-D4 against ωB97M-V": {"on_each_member's_sign": {"agree": 4, "disagree": 0}, "on_each_pair's_order": {"agree": 6, "disagree": 0}, "mean_difference": 0.233, "mean_absolute_difference_as_percent_of_the_mean_size": 1.8, "mean_absolute_difference_in_changes_between_members_as_percent_of_their_mean_size": 14.7}, "B2GP-PLYP-D3(BJ) against ωB97M-V": {"on_each_member's_sign": {"agree": 4, "disagree": 0}, "on_each_pair's_order": {"agree": 6, "disagree": 0}, "mean_difference": -0.0175, "mean_absolute_difference_as_percent_of_the_mean_size": 0.2, "mean_absolute_difference_in_changes_between_members_as_percent_of_their_mean_size": 3.3}, "CCSD(T) against ωB97M-V": {"on_each_member's_sign": {"agree": 4, "disagree": 0}, "on_each_pair's_order": {"agree": 6, "disagree": 0}, "mean_difference": 0.065, "mean_absolute_difference_as_percent_of_the_mean_size": 0.5, "mean_absolute_difference_in_changes_between_members_as_percent_of_their_mean_size": 2.9}}}, {"quantity": "the threshold at 0 K of dissociative attachment, with the electron on what remains, in eV", "methods_and_checks": ["A threshold is the least energy that an electron has to bring for the parts at rest, with no barrier or resonance calculated, and a negative one means that the step gives out energy. Single points in PySCF, in a triple-zeta basis with diffuse functions (quadruple zeta for CCSD(T)), on ωB97X-D3(BJ) structures, with a shared spin–orbit shift and, unless the value is vertical, zero-point energy. A member may never have been made. Each ion has the lowest form that any start reached. Other isomers weren't searched for, and may lie lower. Thresholds of attachment aren't checked against measurements."], "members": [{"member": "e⁻ + SiCl → Si⁻ + Cl", "ωB97M-V": 3.19, "PBE0-D3(BJ)": 2.97, "r²SCAN-D4": 2.92, "B2GP-PLYP-D3(BJ)": 3.08, "CCSD(T)": 2.92}, {"member": "e⁻ + SiFCl → SiF⁻ + Cl", "ωB97M-V": 4.0, "PBE0-D3(BJ)": 3.65, "r²SCAN-D4": 3.62, "B2GP-PLYP-D3(BJ)": 3.81, "CCSD(T)": 3.79}, {"member": "e⁻ + SiF2Cl → SiF2⁻ + Cl", "ωB97M-V": 2.27, "PBE0-D3(BJ)": 2.35, "r²SCAN-D4": 2.49, "B2GP-PLYP-D3(BJ)": 2.36, "CCSD(T)": 2.33}, {"member": "e⁻ + SiF3Cl → SiF3⁻ + Cl", "ωB97M-V": 2.56, "PBE0-D3(BJ)": 2.62, "r²SCAN-D4": 2.77, "B2GP-PLYP-D3(BJ)": 2.63, "CCSD(T)": 2.67}], "agreement": {"margin": 0.05, "all methods": {"on_each_member's_sign": {"agree": 4, "disagree": 0}, "on_each_pair's_order": {"agree": 6, "disagree": 0}}, "PBE0-D3(BJ) against ωB97M-V": {"on_each_member's_sign": {"agree": 4, "disagree": 0}, "on_each_pair's_order": {"agree": 6, "disagree": 0}, "mean_difference": -0.107, "mean_absolute_difference_as_percent_of_the_mean_size": 5.9, "mean_absolute_difference_in_changes_between_members_as_percent_of_their_mean_size": 27.0}, "r²SCAN-D4 against ωB97M-V": {"on_each_member's_sign": {"agree": 4, "disagree": 0}, "on_each_pair's_order": {"agree": 6, "disagree": 0}, "mean_difference": -0.055, "mean_absolute_difference_as_percent_of_the_mean_size": 9.0, "mean_absolute_difference_in_changes_between_members_as_percent_of_their_mean_size": 39.2}, "B2GP-PLYP-D3(BJ) against ωB97M-V": {"on_each_member's_sign": {"agree": 4, "disagree": 0}, "on_each_pair's_order": {"agree": 6, "disagree": 0}, "mean_difference": -0.035, "mean_absolute_difference_as_percent_of_the_mean_size": 3.8, "mean_absolute_difference_in_changes_between_members_as_percent_of_their_mean_size": 17.5}, "CCSD(T) against ωB97M-V": {"on_each_member's_sign": {"agree": 4, "disagree": 0}, "on_each_pair's_order": {"agree": 6, "disagree": 0}, "mean_difference": -0.0775, "mean_absolute_difference_as_percent_of_the_mean_size": 5.4, "mean_absolute_difference_in_changes_between_members_as_percent_of_their_mean_size": 24.2}}}]}